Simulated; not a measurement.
{"formula": "LaTh4Se5", "space_group": "C2/m", "property": "Bader charges", "method": {"name": "r²SCAN+rVV10, with Bader's analysis of the density", "program": "our DFT code", "known_error": "In our tests on over 100 crystals, our DFT code's and VASP's mean charges of an element differed by 0.01 e in the median, and by about 0.3 e at most, in perchlorates, where our DFT code's match a calculation with all the electrons."}, "notes": ["Sites are numbered by element in the order of the structure's list, and are given only where an element's atoms differ by 0.05 e or more.", "A Bader charge is not an oxidation state: in a salt it's usually smaller, and in an alloy it also counts how the atoms share the space.", "Our own script averages the atoms' charges, and gives any maximum of the density on a bond between two like atoms of a non-metal or metalloid to those atoms.", "Electrons between the atoms, as in an electride, count as an atom's unless the density has a maximum there.", "The values leave out spin–orbit coupling."], "values": {"mean_charges_e": {"La": 1.45, "Th": 1.69, "Se": -1.64}, "charges_of_unlike_sites_e": {"Se1": -1.72, "Se2": -1.65, "Se3": -1.6}, "mean_basin_volumes_Å3": {"La": 22.8, "Th": 24.2, "Se": 28.7}}, "structure": {"cell": {"a": 14.01, "b": 4.179, "c": 10.369, "beta": 119.87}, "sites": [["La", "2a", 0, 0, 0], ["Th", "4i", 0.2002, 0, 0.795], ["Th", "4i", 0.4021, 0, 0.6], ["Se", "2c", 0, 0, 0.5], ["Se", "4i", 0.1997, 0, 0.3039], ["Se", "4i", 0.3962, 0, 0.0999]], "relaxed_in": "r²SCAN+rVV10", "starting_structure": "a calculated one from the Alexandria database"}, "ground_state": {"method": "r²SCAN+rVV10", "program": "our DFT code", "energy_above_hull_meV_per_atom": 10, "magnetic_order": "none"}, "run_times": {"this_property": ["Our DFT code, r²SCAN+rVV10 single point with Bader charges (10 atoms, 400 k-points): 29 s on 16 vCPUs (Intel Xeon)."]}}